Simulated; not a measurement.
{"formula": "BaCa4Cu2N4", "space_group": "P4/ncc", "property": "surface energy and band edges", "of": {"face": "(0 0 1)", "termination": "4 Ca, with 4 N at 0.20 Å beneath it as cut"}, "method": {"name": "r²SCAN on a slab, with HSE06 for the band edges that are marked so", "program": "dft", "known_error": "In our tests on ten faces, ionisation energies were on average 0.4 eV off in HSE06 and 0.8 in r²SCAN, and up to 1.1 and 1.7 too low (MgO), and seven faces' affinities 0.3 and 0.4 eV off on average, and up to 0.9 and 1.2; the surface energy is untested."}, "notes": ["The cut breaks 11.8 Ca–N (2.38 Å) bonds per nm², for the two new faces together.", "The slab is bare and stoichiometric. A learned potential (PET-OMat) chose its cut and starting positions, from which r²SCAN relaxed it, with its middle held. A reconstruction may have been missed."], "caution": "The crystal's structure or ground state is in some doubt; see the notes after the results.", "structure": {"origin_choice": 2, "cell": {"a": 8.228, "c": 12.42}, "sites": [["Ba", "4c", 0.25, 0.25, 0.1555], ["Ca", "16g", 0.0839, 0.6306, 0.0877], ["Cu", "8f", 0.097, 0.903, 0.25], ["N", "16g", 0.0693, 0.6245, 0.8963]], "relaxed_in": "r²SCAN", "starting_structure": "a measured one from the Crystallography Open Database", "slab": {"atoms": 88, "thickness_A": 24.8, "surface_cell": {"a": 8.23, "b": 8.23, "gamma": 90.0}}}, "values": {"surface_energy_J_per_m2": 0.82, "ionisation_energy_eV": 2.18, "electron_affinity_eV": 1.74, "ionisation_energy_hse06_eV": 2.76, "electron_affinity_hse06_eV": 1.6, "gap_at_face_eV": 0.44, "tensile_surface_stress_averaged_over_directions_N_per_m": 1.8, "outer_atoms_move_out_from_slab_middle_A": {"Ca": -0.01}}, "ground_state": {"method": "r²SCAN", "program": "dft", "energy_above_hull_meV_per_atom": 0, "magnetic_order": "none"}, "notes_on_the_results": {"notes": ["The remaining notes are on the crystal's structure and ground state.", "In r²SCAN, a gap as narrow as this crystal's is often half the real one, or less."]}, "run_times": {"this_property": ["The learned potential PET-OMat, first guess at the structure, which DFT may not use (44 atoms): 10 s on 4 vCPUs (AMD EPYC).", "The learned potential PET-OMat, screening and relaxations of candidate slabs, 4 runs: from 44 s (at most 128 atoms, 1 face) to 11 min (at most 200 atoms, 9 faces) on 16 vCPUs (AMD EPYC), summing to 18 min.", "r²SCAN single point, 17 runs: from 25 s (44 atoms, 16 k-points, cell with vacuum) to 12 min (132 atoms, 35 k-points, cell with vacuum) on 16 vCPUs, summing to 47 min.", "r²SCAN single point (44 atoms, 4 k-points, cell with vacuum): 53 s on 4 vCPUs (Intel Xeon).", "r²SCAN relaxation in a fixed cell, 6 runs (cell with vacuum): from 15 s (44 atoms, 9 k-points, 4 steps) to 3.9 min (132 atoms, 6 k-points, 6 steps) on 16 vCPUs (Intel Xeon), summing to 14 min.", "r²SCAN single point with band energies, 4 runs: from 12 s (44 atoms, 32 k-points, bands at 1 k-point) to 6.7 min (132 atoms, 12 k-points, bands at 17 k-points, cell with vacuum) on 16 vCPUs, summing to 11 min.", "HSE06 single point (44 atoms, 18 k-points): 48 s on 32 vCPUs (Intel Xeon).", "HSE06 single point, 3 runs (4 k-points, cell with vacuum): from 84 s (44 atoms) to 17 min (88 atoms) on 16 vCPUs (Intel Xeon), summing to 28 min.", "Together these used 32 vCPU-hours.", "These runs were for 5 cuts of its faces together."]}}